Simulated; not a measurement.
{"formula": "Fe2Pt9Zn", "space_group": "P4/mmm", "property": "orbital make-up of the electronic states", "method": {"name": "r²SCAN, with Löwdin's projections of the states", "program": "our DFT code", "known_error": "In our tests on 61 crystals, our DFT code and VASP agreed within 0.05 eV on a centre and 1 point on a share nine times in ten, but another choice of orbitals often changes a share by 10 to 60% of itself, and typically moves a centre by 0.1 eV, or by 0.3 for an early metal's d and 0.7 for a metal's p."}, "notes": ["Our DFT code projects the states on free atoms' orbitals, made orthogonal by Löwdin's method, and our own script averages over energy, so counts and shares are approximate.", "A shell's centre is the mean energy of the middle 80% of its filled states, over all its element's atoms, and its marks are the means around their 10% and 90% points. Its count includes its share of the bonds, so a formally empty shell has one too.", "In our tests against measurement (in arXiv:1505.05245 and arXiv:2007.11150), r²SCAN put the d states of Zn and Cd 1.6 to 3.2 eV too high.", "Energies are from the Fermi level, and states are counted down to −12 eV, or −17 for Zn 3d. A shell may have gaps between its marks, so its centre is a mean and needn't be a level. Weight in a distant band can pull a mark far out, and the centre too.", "Densities of states are of both spins, and are converged to about 5%, except beside narrow peaks and in dips. Those at the Fermi level are averaged over about 0.1 eV, so beside a steep edge they take in its tail.", "The rest of the states lies in shells that aren't named, such as most elements' outer s, or in no orbital, as between the atoms. Most metals' empty p shells aren't projected on, so their neighbours' counts and shares take in part of that weight.", "These states are calculated without spin–orbit coupling, which would split Pt 5d.", "The remaining notes are on the crystal's structure and ground state.", "r²SCAN can give a metal moments that are too large, or that the real one lacks, and can choose the wrong order."], "values": {"filled_shells": {"Fe 3d": {"electrons_per_atom": 6.4, "centre_eV": -4.14, "lower_mark_eV": -6.1, "upper_mark_eV": -1.3}, "Pt 5d": {"electrons_per_atom": 9.0, "centre_eV": -3.56, "lower_mark_eV": -6.2, "upper_mark_eV": -1.1}, "Zn 3d": {"electrons_per_atom": 10.0, "centre_eV": -7.13, "lower_mark_eV": -7.5, "upper_mark_eV": -5.8}}, "states_at_the_fermi_level_per_eV_per_atom": 0.76, "mean_states_per_eV_per_atom_in_ranges_from_the_fermi_level": {"−1.5 to 0 eV": 0.89, "−0.3 to 0 eV": 0.77, "0 to 0.3 eV": 0.7, "0 to 1.5 eV": 0.72}, "shares_at_the_fermi_level_percent": {"Pt 5d": 81, "Fe 3d": 9, "the rest": 10}, "states_at_the_fermi_level_per_eV_per_atom_of_its_element": {"Fe 3d": 0.4, "Pt 5d": 0.82, "Zn 3d": 0.01}}, "structure": {"cell": {"a": 3.883, "c": 11.678}, "sites": [["Fe", "2g", 0, 0, 0.3311], ["Pt", "1c", 0.5, 0.5, 0], ["Pt", "2e", 0, 0.5, 0.5], ["Pt", "2h", 0.5, 0.5, 0.3343], ["Pt", "4i", 0, 0.5, 0.1685], ["Zn", "1a", 0, 0, 0]], "relaxed_in": "r²SCAN", "starting_structure": "a calculated one from the Alexandria database"}, "ground_state": {"method": "r²SCAN", "program": "our DFT code", "energy_above_hull_meV_per_atom": 0, "magnetic_order": "antiferromagnetic"}, "notes_on_the_results": {"notes": ["Within 1.5 eV of the Fermi level the density of states, per eV and atom and averaged over about 0.1 eV, is highest (1.58) at +0.80 eV. It stays above half of that from +0.63 to +1.03 eV. Within 1.5 eV of the Fermi level it is lowest (0.36) at the upper end of that range."]}, "run_times": {"this_property": ["Our DFT code, r²SCAN single point with density of states (24 atoms, 135 k-points, 918-point k-mesh for the density of states, spin-polarised): 2.1 min on 16 vCPUs (AMD EPYC)."]}}